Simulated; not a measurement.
{"formula": "Ba3Sr3As4P2", "space_group": "P-62m", "property": "infrared spectrum", "method": {"name": "r²SCAN+rVV10, from the harmonic vibrations at Γ and the Born charges, with the response to a field in r²SCAN", "program": "dft", "known_error": "In our tests of r²SCAN on 200 measured infrared and Raman lines of 41 crystals, half of the frequencies were within 1.6% and nine in ten within 7%, soft ones worst, but no intensity was compared with a measurement."}, "notes": ["By symmetry, the optical modes are 4A1′ + 5E″, seen in Raman spectra alone; 3A2″, seen in infrared spectra alone; 6E′, seen in both Raman and infrared spectra; and A1″ + 3A2′, seen in neither.", "Only a few kinds of bond are examined in naming a mode's motion, so it may also stretch others.", "The lines are at their harmonic, transverse frequencies. Stability away from Γ wasn't calculated. Intensities are areas, averaged over directions and for a mole of the formula as it's written. A relative one has the largest as 100, and is null where symmetry forbids the line. Brackets give the direction of the field that is absorbed. Only the main shares of the kinetic energy are given."], "caution": "The crystal's structure or ground state is in some doubt; see the notes after the results.", "values": {"infrared_active_lines": 9, "strongest_line_cm-1": 195, "its_intensity_km_per_mol": 840, "total_intensity_km_per_mol": 2479, "highest_polar_longitudinal_frequency_cm-1": 224, "lines": [{"frequency_cm-1": 74, "symmetry": "E″", "relative_intensity": null, "raman_active": true, "kinetic_energy": "Ba 77%, As 19%"}, {"frequency_cm-1": 83, "symmetry": "A1″", "relative_intensity": null, "raman_active": false, "kinetic_energy": "As 100%", "motion": "shifts As₂ groups"}, {"frequency_cm-1": 83, "symmetry": "A2′", "relative_intensity": null, "raman_active": false, "kinetic_energy": "Ba 50%, Sr 43%"}, {"frequency_cm-1": 86, "symmetry": "E′ (⊥ c)", "relative_intensity": 0, "raman_active": true, "kinetic_energy": "Ba 69%, As 30%"}, {"frequency_cm-1": 93, "symmetry": "A1′", "relative_intensity": null, "raman_active": true, "kinetic_energy": "Ba 55%, Sr 42%"}, {"frequency_cm-1": 97, "symmetry": "A2″ (∥ c)", "relative_intensity": 34, "raman_active": false, "kinetic_energy": "As 69%, Ba 23%", "motion": "shifts As₂ groups"}, {"frequency_cm-1": 99, "symmetry": "E″", "relative_intensity": null, "raman_active": true, "kinetic_energy": "Sr 94%"}, {"frequency_cm-1": 101, "symmetry": "E′ (⊥ c)", "relative_intensity": 3, "raman_active": true, "kinetic_energy": "Sr 79%, Ba 18%"}, {"frequency_cm-1": 109, "symmetry": "E′ (⊥ c)", "relative_intensity": 3, "raman_active": true, "kinetic_energy": "Sr 78%"}, {"frequency_cm-1": 120, "symmetry": "E″", "relative_intensity": null, "raman_active": true, "kinetic_energy": "As 86%", "motion": "turns As₂ groups"}, {"frequency_cm-1": 129, "symmetry": "A2″ (∥ c)", "relative_intensity": 17, "raman_active": false, "kinetic_energy": "Sr 71%, Ba 26%"}, {"frequency_cm-1": 131, "symmetry": "A2′", "relative_intensity": null, "raman_active": false, "kinetic_energy": "Sr 53%, Ba 47%"}, {"frequency_cm-1": 132, "symmetry": "E″", "relative_intensity": null, "raman_active": true, "kinetic_energy": "As 85%", "motion": "turns As₂ groups"}, {"frequency_cm-1": 133, "symmetry": "A1′", "relative_intensity": null, "raman_active": true, "kinetic_energy": "Sr 58%, Ba 42%"}, {"frequency_cm-1": 144, "symmetry": "E″", "relative_intensity": null, "raman_active": true, "kinetic_energy": "P 79%", "motion": "turns P₂ groups"}, {"frequency_cm-1": 144, "symmetry": "E′ (⊥ c)", "relative_intensity": 39, "raman_active": true, "kinetic_energy": "As 73%, Ba 20%", "motion": "shifts As₂ groups"}, {"frequency_cm-1": 152, "symmetry": "E′ (⊥ c)", "relative_intensity": 46, "raman_active": true, "kinetic_energy": "As 60%, Ba 39%", "motion": "shifts As₂ groups"}, {"frequency_cm-1": 165, "symmetry": "A2″ (∥ c)", "relative_intensity": 51, "raman_active": false, "kinetic_energy": "P 88%", "motion": "shifts P₂ groups"}, {"frequency_cm-1": 184, "symmetry": "A2′", "relative_intensity": null, "raman_active": false, "kinetic_energy": "As 93%", "motion": "stretches As–As"}, {"frequency_cm-1": 187, "symmetry": "A1′", "relative_intensity": null, "raman_active": true, "kinetic_energy": "As 97%", "motion": "stretches As–As"}, {"frequency_cm-1": 195, "symmetry": "E′ (⊥ c)", "relative_intensity": 100, "raman_active": true, "kinetic_energy": "P 89%", "motion": "shifts P₂ groups"}, {"frequency_cm-1": 444, "symmetry": "A1′", "relative_intensity": null, "raman_active": true, "kinetic_energy": "P 100%", "motion": "stretches P–P"}]}, "structure": {"cell": {"a": 8.448, "c": 6.269}, "sites": [["Ba", "3f", 0.3005, 0, 0], ["Sr", "3g", 0.6506, 0, 0.5], ["As", "4h", "1/3", "2/3", 0.2084], ["P", "2e", 0, 0, 0.3221]], "relaxed_in": "r²SCAN+rVV10", "starting_structure": "a calculated one from the Open Quantum Materials Database"}, "ground_state": {"method": "r²SCAN+rVV10", "program": "dft", "energy_above_hull_meV_per_atom": 39, "magnetic_order": "none"}, "notes_on_the_results": {"notes": ["The Born charges, as means over directions and each element's atoms, are 2.08 for Ba, 2.28 for Sr, −2.16 for As and −2.24 for P.", "The remaining notes are on the crystal's structure and ground state.", "In r²SCAN+rVV10, a gap as narrow as this crystal's is often half the real one, or less."]}, "run_times": {"this_property": ["r²SCAN+rVV10 finite-difference Γ-point phonons with their ground state (12 atoms, 150 k-points): 2.5 min on 16 vCPUs (Intel Xeon).", "r²SCAN DFPT permittivity and Born charges with their ground state (12 atoms, 150 k-points, further k-points of its own for the field's response): 70 s on 16 vCPUs (Intel Xeon).", "Together these used 58 vCPU-minutes."]}}